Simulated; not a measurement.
{"formula": "C14H14MnN10", "space_group": "P2_1/c", "property": "magnetic ground state among collinear orders", "method": {"name": "r²SCAN+rVV10", "program": "dft", "known_error": "On insulators without a U in our tests, it told rightly whether a magnet has a net moment or is an antiferromagnet in 124 of 135, missed measured ordered moments by 0.4 μB on average, and gave an order to 9 of 22 that really have none. Its competing phases and elements may have used one too. Put on one zero, their energies agreed within 0.13 meV per atom in nine of ten, but about one magnetic run in fifty ended in another state."}, "notes": ["The moments are spins alone, and a site's is that within a sphere whose radius is about 0.4 of its atom's shortest bond.", "r²SCAN makes azides too stable beside N₂. So an azide can seem stable though the real one would release energy by giving off N₂.", "Without a U, the gap in r²SCAN+rVV10 of a compound with moments on an open d shell can be several times too narrow."], "caution": "Some of these results are doubtful; see the notes after them.", "structure": {"cell": {"a": 12.045, "b": 8.466, "c": 7.835, "beta": 101.79}, "sites": [["Mn", "2a", 0, 0, 0], ["C", "4e", 0.1325, 0.1781, 0.5375], ["C", "4e", 0.2095, 0.0654, 0.6166], ["C", "4e", 0.2443, 0.1198, 0.1709], ["C", "4e", 0.3079, 0.1135, 0.7317], ["C", "4e", 0.3254, 0.2235, 0.2552], ["C", "4e", 0.3732, 0.6733, 0.2802], ["C", "4e", 0.388, 0.5026, 0.328], ["N", "4e", 0.0502, 0.5949, 0.758], ["N", "4e", 0.0806, 0.7126, 0.8313], ["N", "4e", 0.1115, 0.6722, 0.4112], ["N", "4e", 0.1475, 0.167, 0.0656], ["N", "4e", 0.4645, 0.055, 0.9534], ["H", "4e", 0.0555, 0.1421, 0.4486], ["H", "4e", 0.1905, 0.5583, 0.0916], ["H", "4e", 0.2548, -0.0069, 0.1875], ["H", "4e", 0.2943, 0.7158, 0.3134], ["H", "4e", 0.3649, 0.6901, 0.1399], ["H", "4e", 0.4015, 0.1803, 0.3406], ["H", "4e", 0.4442, 0.7423, 0.3498]], "relaxed_in": "r²SCAN+rVV10", "starting_structure": "a measured one from the Crystallography Open Database"}, "values": {"magnetic_order": "antiferromagnetic", "kind_of_order_is_decided_in_this_method": true, "net_moment_μB_per_formula_unit": 0.0, "site_moments_μB": {"Mn": [4.07, -4.07]}, "list_of_orders": [{"order": "spins opposed in all of the Mn–Mn pairs at 5.78 Å and all at 12.03 Å", "energy_meV_per_magnetic_atom": -41}, {"order": "the ground state's order (spins opposed in all of the Mn–Mn pairs at 5.78 Å and none at 12.03 Å)", "energy_meV_per_magnetic_atom": -41}, {"order": "spins opposed in half of the Mn–Mn pairs at 5.78 Å and all at 12.03 Å", "energy_meV_per_magnetic_atom": -21}, {"order": "spins opposed in half of the Mn–Mn pairs at 5.78 Å and none at 12.03 Å", "energy_meV_per_magnetic_atom": -21}, {"order": "parallel spins", "energy_meV_per_magnetic_atom": 0}]}, "ground_state": {"method": "r²SCAN+rVV10", "program": "dft", "energy_above_hull_meV_per_atom": 280}, "notes_on_the_results": {"notes": ["By their coarse meshes of k-points, the list's energies can be several meV off.", "Its volume ends 8% smaller than in the measured structure from which it began.", "Spins are opposed in all of the Mn–Mn pairs at 5.77 Å and in none at 7.84 Å. The spins form alternating (010) layers, 4.2 Å apart.", "This is the lowest state found from six collinear starts. The list's distances and energies, per Mn, are from rougher runs with fewer k-points, on the structure relaxed from parallel spins. With the two compared states relaxed and with the full k-points, this state lies 42 meV per Mn below parallel spins. The order that is lowest in the list has no final run to set against this one, so the pattern of the opposed spins is in doubt. The list leaves out further states, from −0.3 up."]}}